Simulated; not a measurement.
{"formula": "Si2BP", "space_group": "I-42d", "property": "orbital make-up of the electronic states", "method": {"name": "r²SCAN, with Löwdin's projections of the states", "program": "our DFT code", "known_error": "In our tests on 61 crystals, our DFT code and VASP agreed within 0.05 eV on a centre and 1 point on a share nine times in ten, but another choice of orbitals often changes a share by 10 to 60% of itself, and typically moves a centre by 0.1 eV, or by 0.3 for an early metal's d and 0.7 for a metal's p."}, "notes": ["Our DFT code projects the states on free atoms' orbitals, made orthogonal by Löwdin's method, and our own script averages over energy, so counts and shares are approximate.", "A shell's centre is the mean energy of the middle 80% of its filled states, over all its element's atoms, and its marks are the means around their 10% and 90% points. Its count includes its share of the bonds, so a formally empty shell has one too.", "Energies are from the valence-band top, and states are counted down to −17 eV. A shell may have gaps between its marks, so its centre is a mean and needn't be a level. Weight in a distant band can pull a mark far out, and the centre too.", "The shares of the highest filled and the lowest empty state are means over any states that are degenerate with them. Those within 0.3 eV can differ, since a flatter band nearby can outweigh that state."], "caution": "Some of these results are doubtful; see the notes after them.", "structure": {"cell": {"a": 4.966, "c": 9.861}, "sites": [["Si", "8d", 0.2011, 0.25, 0.125], ["B", "4a", 0, 0, 0], ["P", "4b", 0, 0, 0.5]], "relaxed_in": "r²SCAN", "starting_structure": "a calculated one from the Alexandria database"}, "values": {"filled_shells": {"Si 3p": {"electrons_per_atom": 2.4, "centre_eV": -4.78, "lower_mark_eV": null, "upper_mark_eV": -1.6}, "B 2p": {"electrons_per_atom": 3.0, "centre_eV": -3.49, "lower_mark_eV": -8.4, "upper_mark_eV": -1.1}, "P 3p": {"electrons_per_atom": 3.7, "centre_eV": -4.41, "lower_mark_eV": -8.6, "upper_mark_eV": -1.6}}, "shares_within_0.3_eV_of_the_valence_band_top_percent": {"B 2p": 43, "P 3p": 32, "Si 3p": 20, "the rest": 5}, "shares_within_0.3_eV_of_the_conduction_band_bottom_percent": {"Si 3p": 55, "B 2p": 3, "P 3p": 3, "the rest": 39}, "shares_of_the_highest_filled_state_percent": {"B 2p": 46, "P 3p": 32, "Si 3p": 17, "the rest": 5}, "shares_of_the_lowest_empty_state_percent": {"Si 3p": 58, "the rest": 42}}, "ground_state": {"method": "r²SCAN", "program": "our DFT code", "energy_above_hull_meV_per_atom": 38, "magnetic_order": "none"}, "notes_on_the_results": {"notes": ["Part of Si 3p lies far down, among the s bands, which pull its lower mark down to −11.0 eV, so that isn't given as a value.", "The rest of the states lies in shells that aren't named, such as most elements' outer s, or in no orbital, as between the atoms. At the lowest empty state it is so large that the named shells are a poor description.", "The remaining notes are on the crystal's structure and ground state.", "At its size, the gap in r²SCAN is typically 20 to 40% too narrow, by our tests, and can be under half the real one."]}, "run_times": {"this_property": ["Our DFT code, r²SCAN single point with density of states (8 atoms, 7×7×7 k-mesh, 13×13×13 k-mesh for the density of states): 8 s on 16 vCPUs (AMD EPYC)."]}}